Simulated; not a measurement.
{"material": "amorphous Ti₇₂Ba₂₈ oxide", "family": "optical oxide films and glasses", "design": {"base": "Ti", "second": "Ba", "second_percent": 28, "third": null, "third_percent": 0, "fourth": null, "fourth_percent": 0}, "nominal_atomic_percent": {"Ba": 10.29, "O": 63.24, "Ti": 26.47}, "method": "One cell of this glass, which learned potentials quenched from the melt and DFT then relaxed. One cell's values scatter about the glass's. Springs kept the hot anions from pairing. So fast a quench leaves more disorder than a real glass has, and the composition may really crystallise or unmix. VASP then calculated the cells in r²SCAN+rVV10 at one k-point, without spin. A cell counts as relaxed if no force is over 0.15 eV/Å. A learned potential proposes how the ions follow a strain or a field, and directions in which it slides are pinned. That can leave one cell's modulus a fifth too high. The moduli are Voigt's averages, an upper bound. Neighbours are counted within 1.32 times the cation's usual distance to its three nearest anions, and their means are over the cations. The mean bond length averages each kind of bond's median. The formation energy is from the elements' crystals and molecules, whose runs had their own cutoff and k-meshes, with no correction. The electrons' responses are plain r²SCAN's. The spectrum is of independent electrons on a finer mesh, with the empty bands raised by HSE06's shift. Tauc's line is fitted where α is 30,000 to 200,000 per cm, and no gap is given where it ends well below the cells' lowest transitions. The index is at 633 nm, from ε∞ in a finite field, with that spectrum's dispersion.", "check_against_measurements": {"summary": "Against measurements on dense films and bulk glasses of oxides and oxynitrides, this method's mean error, and its root-mean-square error in a change, were: density 1% low and 5% (45 cases); Young's modulus 18% low and 21% (29 cases); index 1% high and 3% (34 cases); dielectric constant κ 3% low and 37% (76 cases); Tauc gap 13% low and 23% (31 cases, and 1 with no value). Over amorphous materials of all sorts, they were 1% high and 2% for 50 bond lengths, and 1% high and 13% for 53 coordination numbers. No formation energy or thermal conductivity was compared.", "properties": {"density": {"bar": "met", "least_change_taken_as_resolved": "12%"}, "Young's modulus": {"bar": "missed, with an error in a change of 21% (23% among films), against a bar of 11% and 64% for predicting no change", "least_change_taken_as_resolved": "26%"}, "refractive index": {"bar": "missed, with an error in a change of 4.1% among films, against a bar of 3.5% and 19% for predicting no change", "least_change_taken_as_resolved": "7%"}, "dielectric constant κ": {"bar": "missed, with an error in a change of 37% (45% among films), against a bar of 15% and 90% for predicting no change", "least_change_taken_as_resolved": "57%"}, "Tauc gap": {"bar": "missed, with an error in a change of 23%, against a bar of 9% and 39% for predicting no change", "least_change_taken_as_resolved": "26%"}, "mean bond length": {"bar": "missed, with an error in a change of 2.7% among films, against a bar of 2% and 22% for predicting no change", "least_change_taken_as_resolved": "4%"}, "mean coordination number": {"bar": "missed, with an error in a change of 13% (15% among films), against a bar of 10% and 69% for predicting no change", "least_change_taken_as_resolved": "17%"}}}, "atoms_in_the_cell": {"Ba": 10, "O": 62, "Ti": 26}, "density_g_per_cm3": 4.607, "youngs_modulus_gpa": 97.22, "mean_coordination": 6.278, "mean_bond_length_angstrom": 2.249, "formation_energy_ev_per_atom": -3.387, "static_dielectric_constant": 26.955, "refractive_index": 2.196, "tauc_gap_ev": 4.36, "bulk_modulus_gpa": 82.099, "shear_modulus_gpa": 37.317, "electronic_dielectric_constant": 4.589, "hse06_gap_between_levels_at_gamma_ev": 4.377, "failures": [], "structure_from_the_learned_potential": {"cubic_cell_side_angstrom": 10.923, "positions_angstrom": {"Ba": [[0.345, 2.83, 10.746], [8.051, 8.73, 1.66], [1.467, 0.537, 3.213], [1.732, 0.367, 7.005], [4.953, 5.538, 7.457], [9.314, 5.178, 3.144], [9.544, 5.603, 7.653], [7.229, 4.666, 10.654], [1.993, 7.689, 8.442], [5.009, 5.377, 2.999]], "O": [[9.09, 0.596, 6.353], [10.333, 7.669, 9.158], [6.527, 0.041, 7.771], [5.208, 3.007, 6.611], [3.789, 9.687, 7.448], [8.902, 6.943, 5.511], [2.603, 3.838, 10.066], [10.623, 9.366, 3.964], [7.291, 1.89, 9.421], [5.517, 8.596, 9.218], [7.308, 6.858, 3.284], [8.654, 3.354, 4.852], [4.136, 10.723, 2.941], [8.489, 0.456, 0.673], [2.325, 4.892, 1.832], [9.343, 0.968, 3.335], [1.174, 0.574, 0.66], [10.49, 2.999, 7.31], [3.279, 9.679, 10.264], [3.705, 7.074, 1.346], [6.643, 5.151, 5.354], [2.001, 9.125, 2.057], [2.438, 2.855, 6.665], [3.282, 7.237, 6.305], [8.174, 9.253, 9.649], [10.918, 9.239, 6.935], [4.002, 1.524, 0.705], [5.073, 9.128, 1.429], [0.231, 3.079, 2.296], [4.627, 4.305, 0.606], [2.81, 2.728, 3.597], [7.055, 1.203, 5.07], [0.794, 10.019, 9.227], [5.374, 3.516, 9.148], [0.771, 4.703, 4.588], [5.636, 10.184, 5.287], [2.531, 7.018, 3.645], [8.518, 9.071, 7.209], [8.019, 9.187, 4.754], [4.298, 1.225, 8.829], [10.699, 8.965, 0.507], [9.202, 6.238, 0.479], [6.116, 7.921, 6.554], [2.909, 9.36, 4.669], [6.377, 0.786, 2.406], [3.943, 6.48, 9.819], [3.438, 4.839, 5.127], [7.334, 6.531, 8.552], [3.822, 1.077, 5.269], [9.437, 0.548, 8.98], [5.957, 10.783, 10.556], [9.257, 3.564, 9.416], [4.998, 7.958, 4.069], [8.032, 3.211, 1.78], [5.438, 2.862, 4.147], [0.053, 6.988, 2.216], [6.368, 6.98, 0.491], [1.27, 6.193, 10.59], [0.507, 7.355, 5.122], [7.556, 2.969, 7.216], [0.366, 2.009, 5.1], [1.257, 5.372, 6.947]], "Ti": [[5.022, 0.159, 1.28], [4.546, 10.251, 9.055], [9.499, 1.736, 4.985], [3.775, 2.961, 5.237], [8.099, 1.518, 2.118], [9.907, 8.612, 5.503], [1.375, 9.906, 0.119], [4.118, 2.969, 10.439], [0.943, 8.042, 3.316], [0.904, 3.645, 6.247], [5.857, 2.052, 8.115], [8.944, 2.265, 8.265], [9.982, 9.389, 8.641], [3.779, 8.63, 2.822], [7.762, 0.156, 9.949], [2.087, 6.211, 5.312], [7.075, 8.212, 8.241], [7.218, 7.455, 4.937], [4.243, 8.822, 5.714], [6.832, 3.375, 5.436], [1.546, 3.898, 3.084], [4.918, 7.74, 0.023], [2.951, 5.535, 0.216], [5.291, 0.745, 4.24], [7.399, 10.564, 6.125], [10.674, 7.113, 0.227]]}}, "structure_relaxed_by_dft": {"cubic_cell_side_angstrom": 10.917, "positions_angstrom": {"Ba": [[0.356, 3.086, 10.858], [8.228, 8.895, 1.947], [1.474, 0.559, 3.166], [1.755, 0.362, 6.958], [4.917, 5.532, 7.467], [9.353, 5.147, 3.124], [9.555, 5.548, 7.747], [7.255, 4.644, 10.628], [2.011, 7.719, 8.413], [5.128, 5.364, 3.004]], "O": [[9.054, 0.595, 6.358], [10.318, 7.614, 9.168], [6.495, 0.014, 7.736], [5.207, 3.027, 6.606], [3.804, 9.659, 7.414], [8.947, 6.881, 5.586], [2.639, 3.931, 9.979], [10.643, 9.429, 4.027], [7.281, 1.838, 9.384], [5.516, 8.602, 9.244], [7.362, 6.852, 3.33], [8.653, 3.327, 4.843], [4.102, 10.708, 2.919], [8.445, 0.499, 0.7], [2.094, 4.833, 1.67], [9.256, 0.917, 3.329], [1.064, 0.64, 0.596], [10.492, 2.977, 7.305], [3.239, 9.759, 10.224], [3.801, 6.996, 1.38], [6.678, 5.179, 5.397], [1.94, 9.107, 2.01], [2.445, 2.866, 6.627], [3.273, 7.224, 6.252], [8.14, 9.22, 9.687], [10.91, 9.213, 6.968], [3.952, 1.542, 0.673], [5.023, 9.12, 1.401], [0.223, 2.996, 2.425], [4.598, 4.314, 0.637], [2.86, 2.738, 3.554], [7.013, 1.192, 5.09], [0.814, 10.02, 9.155], [5.39, 3.505, 9.159], [0.759, 4.696, 4.578], [5.644, 10.135, 5.212], [2.424, 6.993, 3.572], [8.516, 9.053, 7.253], [8.049, 9.119, 4.811], [4.285, 1.229, 8.78], [10.597, 9.043, 0.376], [9.579, 5.743, 0.307], [6.112, 7.916, 6.557], [2.882, 9.354, 4.655], [6.319, 0.793, 2.393], [4.045, 6.484, 9.825], [3.431, 4.846, 5.072], [7.315, 6.505, 8.562], [3.835, 1.091, 5.257], [9.406, 0.465, 8.989], [5.916, 10.797, 10.541], [9.255, 3.455, 9.419], [4.919, 7.918, 4.024], [7.954, 3.261, 1.824], [5.468, 2.894, 4.157], [10.681, 7.222, 2.201], [6.506, 6.994, 0.558], [1.421, 6.476, 10.636], [0.483, 7.356, 5.104], [7.557, 2.961, 7.224], [0.361, 1.965, 5.101], [1.256, 5.378, 6.931]], "Ti": [[4.95, 0.159, 1.26], [4.522, 10.255, 9.043], [9.494, 1.7, 4.968], [3.786, 2.992, 5.214], [8.026, 1.555, 2.137], [9.914, 8.597, 5.557], [1.29, 9.952, 0.076], [4.095, 2.995, 10.411], [0.873, 8.086, 3.293], [0.893, 3.639, 6.24], [5.851, 2.039, 8.099], [8.953, 2.183, 8.252], [9.965, 9.393, 8.707], [3.736, 8.595, 2.795], [7.732, 0.125, 9.982], [2.045, 6.217, 5.281], [7.071, 8.198, 8.265], [7.267, 7.321, 5.031], [4.231, 8.805, 5.685], [6.849, 3.37, 5.46], [1.564, 3.893, 3.086], [5.047, 7.718, 0.052], [3.043, 5.586, 0.234], [5.285, 0.739, 4.231], [7.374, 10.523, 6.122], [10.687, 7.088, 0.15]]}}, "run_times": ["melt and quench on the learned potential PET-MAD-S 1.6 (with VASP's single points, to correct its pressure), 6 runs (98 to 100 atoms): 5,301 to 6,406 s each on 4 vCPUs (AMD EPYC, Intel Xeon).", "r²SCAN+rVV10 relaxation in VASP, 6 runs (98 to 100 atoms): 1,167 to 5,300 s each on 16 vCPUs (AMD EPYC, Intel Xeon).", "r²SCAN response to a field in VASP, 4 runs (98 atoms): 1,116 to 2,567 s each on 16 vCPUs (AMD EPYC, Intel Xeon).", "r²SCAN+rVV10 force constants in VASP, 4 runs (98 atoms): 705 to 1,806 s each on 16 vCPUs (AMD EPYC, Intel Xeon).", "r²SCAN+rVV10 elastic constants in VASP, 6 runs (98 to 100 atoms): 1,352 to 2,993 s each on 16 vCPUs (AMD EPYC, Intel Xeon).", "HSE06 levels in VASP, 4 runs (98 atoms): 244 to 443 s each on 16 vCPUs (AMD EPYC, Intel Xeon).", "r²SCAN optical spectrum in VASP, 4 runs (98 atoms): 818 to 1,521 s each on 16 vCPUs (AMD EPYC, Intel Xeon)."]}